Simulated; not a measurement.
{"formula": "BeTe", "space_group": "F-43m", "property": "relaxed structure and ground state", "method": {"name": "PBE", "program": "VASP 6.6.1", "in_general": "The crystal is relaxed with density functional theory in VASP, a plane-wave PAW code, using PBE, a GGA functional, with spin. DFT starts from a learned potential's guess (PET-MAD or PET-OMat) where that lies near the starting structure, and from the starting structure too where the guess goes far. A few collinear magnetic orders are tried wherever a moment survives, and the relaxation keeps the starting symmetry unless such an order lowers it. All this is at 0 K, for perfectly ordered crystals, without zero-point energy, spin–orbit coupling, a Hubbard U or long-range dispersion forces. VASP gives the energies, forces and stresses, and our own optimiser moves the atoms and the cell, with the stress corrected for the finite cutoff.", "caveats": ["Spin–orbit coupling, which is left out, may narrow this gap. In our tests on 257 tellurides, pooled over methods from PBE and r²SCAN to hybrids and G₀W₀, it took 0.2 eV off the gap in the median, and up to 0.6."]}, "structure": {"cell": {"a": 5.675}, "sites": [["Be", "4a", 0, 0, 0], ["Te", "4c", 0.25, 0.25, 0.25]], "relaxed_in": "PBE", "starting_structure": "a calculated one from the Materials Project", "before_relaxation": {"space_group": "F-43m", "cell": {"a": 5.663}, "sites": [["Be", "4a", 0, 0, 0], ["Te", "4c", 0.25, 0.25, 0.25]]}}, "values": {"volume_Å3_per_atom": 22.84, "density_g_per_cm3": 4.97, "formation_energy_eV_per_atom": -0.357, "band_gap_eV": 2.03, "least_direct_gap_eV": 3.63, "magnetic_order": "none"}, "notes_on_the_results": {"notes": ["Relaxed BeTe: space group F-43m, 2 atoms in the primitive cell, 22.84 Å³ per atom, 4.97 g/cm³", "Neighbours: Be has 4 Te at 2.46 Å [BeTe₄ tetrahedron]. Te has 4 Be at 2.46 Å.", "Formation energy: −0.357 eV per atom, from hcp Be (space group P6_3/mmc) and trigonal Te (space group P3_121).", "Magnetism: no moments survive from a start with parallel spins.", "Band gap (PBE): 2.03 eV, indirect, from Γ to X. The least direct gap is 3.63 eV, at Γ. Spin–orbit coupling, which is left out, may narrow this gap. In our tests on 257 tellurides, pooled over methods from PBE and r²SCAN to hybrids and G₀W₀, it took 0.2 eV off the gap in the median, and up to 0.6."]}, "run_times": {"this_calculation": ["VASP, PBE single point, 2 runs (2 atoms): 6 s (5×5×5 k-mesh, spin-polarised, light settings) and 7 s (432 k-points) on 16 vCPUs (AMD EPYC).", "The learned potential PET-OMat, finite-difference Hessian to precondition DFT's relaxation (2 atoms): 8 s on 4 vCPUs (AMD EPYC).", "VASP, PBE relaxation (2 atoms, 5×5×5 k-mesh, 2 steps): 6 s on 16 vCPUs (AMD EPYC).", "VASP, PBE single point with band energies (2 atoms, 6×6×6 k-mesh, bands at 56 k-points): 8 s on 16 vCPUs (AMD EPYC).", "Together these used 7.7 vCPU-minutes."]}}